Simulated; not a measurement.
{"formula": "TaFe4Cu", "space_group": "F-43m", "property": "orbital make-up of the electronic states", "method": {"name": "r²SCAN, with Löwdin's projections of the states", "program": "our DFT code", "known_error": "In our tests on 61 crystals, our DFT code and VASP agreed within 0.05 eV on a centre and 1 point on a share nine times in ten, but another choice of orbitals often changes a share by 10 to 60% of itself, and typically moves a centre by 0.1 eV, or by 0.3 for an early metal's d and 0.7 for a metal's p."}, "notes": ["Our DFT code projects the states on free atoms' orbitals, made orthogonal by Löwdin's method, and our own script averages over energy, so counts and shares are approximate.", "A shell's centre is the mean energy of the middle 80% of its filled states, over all its element's atoms, and its marks are the means around their 10% and 90% points. Its count includes its share of the bonds, so a formally empty shell has one too.", "Energies are from the Fermi level, and states are counted down to −12 eV, or −17 for Ta 5d. A shell may have gaps between its marks, so its centre is a mean and needn't be a level. Weight in a distant band can pull a mark far out, and the centre too.", "Densities of states are of both spins, and are converged to about 5%, except beside narrow peaks and in dips. Those at the Fermi level are averaged over about 0.1 eV, so beside a steep edge they take in its tail.", "The rest of the states lies in shells that aren't named, such as most elements' outer s, or in no orbital, as between the atoms. Most metals' empty p shells aren't projected on, so their neighbours' counts and shares take in part of that weight.", "These states are calculated without spin–orbit coupling, which would split Ta 5d.", "The remaining notes are on the crystal's structure and ground state.", "r²SCAN puts the magnetic metals Cr, Fe and Co too low in energy beside many of their compounds, so one that has been made can seem unstable, most of all where that element is among its competing phases.", "The magnetic orders were compared without spin–orbit coupling, which is strong on Ta, and can change which is lowest.", "r²SCAN can give a metal moments that are too large, or that the real one lacks, and can choose the wrong order."], "structure": {"cell": {"a": 6.699}, "sites": [["Ta", "4a", 0, 0, 0], ["Fe", "16e", 0.6248, 0.6248, 0.6248], ["Cu", "4c", 0.25, 0.25, 0.25]], "relaxed_in": "r²SCAN", "starting_structure": "a calculated one from the Alexandria database"}, "values": {"filled_shells": {"Ta 5d": {"electrons_per_atom": 4.2, "centre_eV": -2.58, "lower_mark_eV": -4.9, "upper_mark_eV": -0.5}, "Fe 3d": {"electrons_per_atom": 6.8, "centre_eV": -2.42, "lower_mark_eV": -4.5, "upper_mark_eV": -0.7}, "Cu 3d": {"electrons_per_atom": 9.7, "centre_eV": -3.0, "lower_mark_eV": -4.2, "upper_mark_eV": -1.7}}, "states_at_the_fermi_level_per_eV_per_atom": 1.17, "mean_states_per_eV_per_atom_in_ranges_from_the_fermi_level": {"−1.5 to 0 eV": 1.1, "−0.3 to 0 eV": 1.04, "0 to 0.3 eV": 0.61, "0 to 1.5 eV": 0.64}, "shares_at_the_fermi_level_percent": {"Fe 3d": 71, "Ta 5d": 13, "Cu 3d": 5, "the rest": 11}, "states_at_the_fermi_level_per_eV_per_atom_of_its_element": {"Ta 5d": 0.93, "Fe 3d": 1.25, "Cu 3d": 0.36}}, "ground_state": {"method": "r²SCAN", "program": "our DFT code", "energy_above_hull_meV_per_atom": 128, "magnetic_order": "ferrimagnetic"}, "notes_on_the_results": {"notes": ["Within 1.5 eV of the Fermi level the density of states, per eV and atom and averaged over about 0.1 eV, is highest (2.03) at the lower end of that range. Within 1.5 eV of the Fermi level it is lowest (0.37) at +0.35 eV."]}, "run_times": {"this_property": ["Our DFT code, r²SCAN single point with density of states (6 atoms, 9×9×9 k-mesh, 17×17×17 k-mesh for the density of states, spin-polarised): 79 s on 4 vCPUs (AMD EPYC)."]}}